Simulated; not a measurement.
{"formula": "Y3RhPd2In3", "space_group": "P-62m", "property": "optical response and colour of a metal", "method": {"name": "r²SCAN", "program": "dft", "known_error": "In our tests on 21 metals, its reflectance near 633 nm missed the measured one by 4 percentage points in the median, but by 19 to 28 in copper, TiN and AuAl₂, and in an earlier test by 38 in VN."}, "notes": ["The spectrum is that of independent particles, without local fields or spin–orbit coupling. The free electrons' damping isn't calculated, but taken as 0.1 eV. The transitions between bands are smeared by 0.1 eV, and their lifetimes, which would smooth peaks and dips, are left out.", "A reflectance is a flat surface's at normal incidence, and the colour is that of its mirror reflection in daylight. They and ε are means over polarisations. The film is free-standing and has that mean ε, and the sunlight is AM1.5G. The sphere is far smaller than the wavelength, and a value for a range is a mean over photon energy. The dip is the lowest clear local minimum from 390 to 750 nm, and its place is only rough.", "The lowest plasmon is taken as the first energy at which ε₁ rises through zero with an ε₂ under 2, or under 5 if that zero is sharp. The strongest peak of energy loss can lie far higher. Over 8 eV ε₁ often grazes zero, so the plasmon can be many eV wide, and another zero could have counted. Its energy hasn't been tested against measurement."], "values": {"unscreened_plasma_energy_of_free_electrons_eV": 3.8, "least_unscreened_plasma_energy_over_polarisations_eV": 3.5, "polarisation_of_plasmon_and_onset": "along c", "lowest_plasmon_eV": 12.63, "interband_onset_eV": null, "reflectance_percent": {"450 nm": 48, "550 nm": 43, "633 nm": 47, "650 nm": 48}, "permittivity_at_633_nm": {"ε1": 0.29, "ε2": 13}, "dip_in_reflectance": {"wavelength_nm": 560, "reflectance_percent": 43}, "interband_ε2": {"0.5 eV": 53, "0.75 eV": 45, "1 eV": 35, "1.25 eV": 20, "1.5 eV": 14, "2 eV": 13, "3 eV": 11, "5 eV": 6.9}, "colour_CIELAB": {"L*": 73, "a*": 1, "b*": -5, "C*": 5}, "sunlight_absorbed_by_an_opaque_piece_percent": 44, "daylight_through_a_10_nm_film_percent": 32, "width_of_hyperbolic_range_eV": 0.0, "absorption_of_a_small_sphere_in_water_um2_per_um3": {"400 to 700 nm": 18, "700 to 1350 nm": 7.5}, "mean_interband_ε2_from_800_to_2500_nm": 33}, "structure": {"cell": {"a": 7.607, "c": 3.882}, "sites": [["Y", "3f", 0.4036, 0, 0], ["Rh", "1a", 0, 0, 0], ["Pd", "2d", "1/3", "2/3", 0.5], ["In", "3g", 0.7447, 0, 0.5]], "relaxed_in": "r²SCAN", "starting_structure": "a calculated one from the Open Quantum Materials Database"}, "ground_state": {"method": "r²SCAN", "program": "dft", "energy_above_hull_meV_per_atom": 9, "magnetic_order": "none"}, "notes_on_the_results": {"notes": ["The free electrons' plasma energy is 3.80 eV (3.5 across c and 4.3 along c). The plasmon is given for light polarised along c, where the crystal conducts best. That polarisation's ε₁ first rises through zero at 1.56 eV, but with an ε₂ of 11 that is too damped to count as a plasmon. The lowest zero that is sharp, or has little loss, is the plasmon at 12.63 eV.", "Up to 8 eV, the mean ε₂ of the transitions between bands has a local peak of 18 at 2.5 eV. For light polarised along c, the ε₂ of the transitions between bands is already over 1 at 0.3 eV, the lowest energy that is looked at, so no onset is given. A clear window, in which it stays under 1 just above the plasmon, is looked for only where the plasmon lies under 5 eV.", "At 633 nm, by axis, ε is −0.30 + 12i across c and 1.5 + 16i along c. Depending on the polarisation, it reflects 46% across c and 49% along c, a contrast of 3 points.", "Between 0.5 and 5 eV, a small sphere of it in water absorbs with its most prominent peak at 2.08 eV, where its cross-section for each volume is 15 μm² per μm³ and ε is 1.5 + 12i for the polarisation that absorbs most. By 5 eV that cross-section has risen further, to 79. The sphere's plasmon needs ε₁ near −3.5 and a small ε₂.", "From 3.09 eV to 3.53 eV, ε₁ is negative for one polarisation and positive for another, and that is the widest of several such stretches. But to count as hyperbolic it has to be larger in size than ε₂ in both, and no such range is 0.05 eV wide. Within that stretch it comes nearest at 3.50 eV, where ε is −0.42 + 10i across c and 0.60 + 15i along c."]}, "run_times": {"this_property": ["r²SCAN single point with independent-particle optics (9 atoms, 396 k-points, 151 bands, k·p interpolation between the k-points): 99 s on 4 vCPUs (AMD EPYC)."]}}